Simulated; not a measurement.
{"formula": "Ba3LaFe2O9", "space_group": "P-3m1", "property": "magnetic ground state among collinear orders", "method": {"name": "r²SCAN+U (U = 2.5 eV on Fe)", "program": "dft", "known_error": "On oxides and halides with a U in our tests, it told rightly whether a magnet has a net moment or is an antiferromagnet in 158 of 184, missed measured ordered moments by 0.3 μB on average, and gave an order to 10 of 11 that really have none. Its competing phases and elements may have used any of our builds. Put on one zero, their energies agreed within 0.13 meV per atom in nine of ten, but about one magnetic run in fifty ended in another state."}, "notes": ["The moments are spins alone, and a site's is that within a sphere whose radius is about 0.4 of its atom's shortest bond.", "A label such as O1 counts that element's sites, in the structure's order.", "The polarisation is averaged over about 0.1 eV."], "caution": "Some of these results are doubtful; see the notes after them.", "values": {"magnetic_order": "ferromagnetic", "kind_of_order_is_decided_in_this_method": true, "net_moment_μB_per_formula_unit": 7.0, "magnetisation_T": 0.38, "site_moments_μB": {"Fe": 3.26, "O1": -0.04}, "spin_polarisation_at_fermi_level_percent": 100, "whole_band_gap_of_the_insulating_spin_eV": 1.9, "list_of_orders": [{"order": "parallel spins", "energy_meV_per_magnetic_atom": 0}, {"order": "spins opposed in 1/6 of the Fe–Fe pairs at 4.07 Å and 1/3 at 6.00 Å", "energy_meV_per_magnetic_atom": 32}, {"order": "spins opposed in none of the Fe–Fe pairs at 4.07 Å and all at 6.00 Å", "energy_meV_per_magnetic_atom": 44}, {"order": "spins opposed in 1/3 of the Fe–Fe pairs at 4.07 Å and 2/3 at 6.00 Å", "energy_meV_per_magnetic_atom": 47}, {"order": "spins opposed in all of the Fe–Fe pairs at 4.07 Å and none at 6.00 Å", "energy_meV_per_magnetic_atom": 188}]}, "structure": {"cell": {"a": 5.804, "c": 7.287}, "sites": [["Ba", "1a", 0, 0, 0], ["Ba", "2d", "1/3", "2/3", 0.3051], ["La", "1b", 0, 0, 0.5], ["Fe", "2d", "1/3", "2/3", 0.8418], ["O", "3e", 0.5, 0, 0], ["O", "6i", 0.181, 0.819, 0.6952]], "relaxed_in": "r²SCAN+U (U = 2.5 eV on Fe)", "starting_structure": "a calculated one from the Alexandria database"}, "ground_state": {"method": "r²SCAN+U", "program": "dft", "energy_above_hull_meV_per_atom": 76}, "notes_on_the_results": {"notes": ["By their coarse meshes of k-points, the list's energies can be several meV off.", "The pairs that O bridges at over 140° are Fe–O–Fe at 4.07 Å (180°).", "This is the lowest state found from ten collinear starts. The list's distances and energies, per Fe, are from rougher runs with fewer k-points, on the structure relaxed from parallel spins. With the two compared states relaxed and with the full k-points, the best other state of short period (spins opposed in 1/3 of the pairs at 4.07 Å and 2/3 at 6.00 Å) lies 39 meV per Fe higher. An order that turns over less often, as with two layers up and two down, or unevenly, as with one spin in four, lies closer to parallel spins, at +26 meV per Fe with the full k-points, but isn't counted as the best other state. The list leaves out further states, from +107 up.", "The Fe ions lie on a symmetry axis and, by a rough count from the net moment, may have their d level partly filled, and no run started from a Jahn–Teller distortion that alternates from ion to ion. So r²SCAN+U could have missed a gap that needs such a distortion, or an order of the orbitals or charges.", "The electrons with a U may settle in several states, and this is the lowest that a search found in this cell.", "It is a half-metal, with its gap in the minority spin.", "The crystal comes out as a metal with its U, which suits insulators: a U favours moments, and an order of charges or orbitals that would open a gap can be missed."]}}